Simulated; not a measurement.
{"formula": "Bi5O7F", "space_group": "C2/m", "property": "electric field gradients and quadrupole couplings", "method": {"name": "r²SCAN+rVV10", "program": "dft", "known_error": "In our tests on 74 crystals, 83 quadrupole couplings of various elements lay typically 10% from the measured ones, and within 25% four times in five, though small ones can be far off."}, "notes": ["The gradients are for atoms at rest. Vzz is the tensor's principal value of largest size. A coupling is the size of eQVzz/h, for the isotope's tabulated quadrupole moment Q (Stone, IAEA, INDC(NDS)-0833, 2021, and for Bi arXiv:2503.19488). A site's number counts its element's sites in the structure's order. The gradients are calculated with harder PAW data than usual, which can change the gradients at elements other than Bi by about a tenth.", "Spin–orbit coupling is left out, which can move the gradients at and beside Bi. In our tests it moved some heavy elements' by next to nothing, and Bi's in Bi₂Se₃ by over half.", "The remaining notes are on the crystal's structure and ground state.", "Without spin–orbit coupling, a wide gap in r²SCAN+rVV10 of an oxide of Bi is typically within about 10% of the measured edge of absorption.", "With spin–orbit coupling a gap in r²SCAN+rVV10 is usually too narrow, so it needn't be nearer the real one than the gap without."], "caution": "Some of these results are doubtful; see the notes after them.", "values": {"sites": {"Bi1": {"Vzz_1e21_V_per_m2": -49.1, "asymmetry": 0.1, "Vzz_axis": "at 45° to its shortest bond (to O)", "isotope": "209Bi", "quadrupole_coupling_size_MHz": 501, "highest_NQR_line_MHz": 83.5}, "Bi2": {"Vzz_1e21_V_per_m2": -36.8, "asymmetry": 0.29, "Vzz_axis": "at 45° to its shortest bond (to O)", "isotope": "209Bi", "quadrupole_coupling_size_MHz": 375, "highest_NQR_line_MHz": 62.1}, "Bi3": {"Vzz_1e21_V_per_m2": -54.6, "asymmetry": 0.41, "Vzz_axis": "at 50° to its shortest bond (to O)", "isotope": "209Bi", "quadrupole_coupling_size_MHz": 557, "highest_NQR_line_MHz": 91.6}, "Bi4": {"Vzz_1e21_V_per_m2": -21.8, "asymmetry": 0.17, "Vzz_axis": "towards a neighbouring O", "isotope": "209Bi", "quadrupole_coupling_size_MHz": 223, "highest_NQR_line_MHz": 37.0}, "Bi5": {"Vzz_1e21_V_per_m2": -47.7, "asymmetry": 0.29, "Vzz_axis": "at 33° to its shortest bond (to O)", "isotope": "209Bi", "quadrupole_coupling_size_MHz": 487, "highest_NQR_line_MHz": 80.6}, "O1": {"Vzz_1e21_V_per_m2": -4.54, "asymmetry": 0.68, "isotope": "17O", "quadrupole_coupling_size_MHz": 2.81, "highest_NQR_line_MHz": 0.783}, "O2": {"Vzz_1e21_V_per_m2": -6.37, "asymmetry": 0.8, "isotope": "17O", "quadrupole_coupling_size_MHz": 3.94, "highest_NQR_line_MHz": 1.08}, "O3": {"Vzz_1e21_V_per_m2": 4.52, "asymmetry": 0.02, "isotope": "17O", "quadrupole_coupling_size_MHz": 2.8, "highest_NQR_line_MHz": 0.84}, "O4": {"Vzz_1e21_V_per_m2": -4.97, "asymmetry": 0.51, "isotope": "17O", "quadrupole_coupling_size_MHz": 3.07, "highest_NQR_line_MHz": 0.881}, "O5": {"Vzz_1e21_V_per_m2": 4.91, "asymmetry": 0.37, "isotope": "17O", "quadrupole_coupling_size_MHz": 3.04, "highest_NQR_line_MHz": 0.889}, "O6": {"Vzz_1e21_V_per_m2": -4.91, "asymmetry": 0.57, "isotope": "17O", "quadrupole_coupling_size_MHz": 3.04, "highest_NQR_line_MHz": 0.864}, "O7": {"Vzz_1e21_V_per_m2": -3.03, "asymmetry": 0.02, "isotope": "17O", "quadrupole_coupling_size_MHz": 1.88, "highest_NQR_line_MHz": 0.563}, "F": {"Vzz_1e21_V_per_m2": 2.14, "asymmetry": 0.25}}}, "structure": {"cell": {"a": 18.695, "b": 4.048, "c": 13.233, "beta": 117.39}, "sites": [["Bi", "4i", 0.0196, 0, 0.2698], ["Bi", "4i", 0.1095, 0, 0.071], ["Bi", "4i", 0.2139, 0, 0.8522], ["Bi", "4i", 0.2902, 0, 0.6444], ["Bi", "4i", 0.3991, 0, 0.4705], ["O", "4i", 0.0669, 0, 0.4501], ["O", "4i", 0.1258, 0, 0.2455], ["O", "4i", 0.1792, 0, 0.6779], ["O", "4i", 0.2308, 0, 0.085], ["O", "4i", 0.2807, 0, 0.4524], ["O", "4i", 0.333, 0, 0.8639], ["O", "4i", 0.4331, 0, 0.6604], ["F", "4i", 0.4646, 0, 0.0937]], "relaxed_in": "r²SCAN+rVV10", "starting_structure": "a calculated one from the Alexandria database"}, "ground_state": {"method": "r²SCAN+rVV10", "program": "dft", "energy_above_hull_meV_per_atom": 72, "magnetic_order": "none"}, "notes_on_the_results": {"notes": ["By Löwdin's projections, Bi1's p orbital along the axis of Vzz holds 0.75 electrons, and the two across it 0.53 each on average; Bi3's p orbital along the axis of Vzz holds 0.73 electrons, and the two across it 0.55 each on average; Bi5's p orbital along the axis of Vzz holds 0.71 electrons, and the two across it 0.54 each on average. These counts move charge from anions to cations, so they compare only between sites with like neighbours, and to about 0.03 electron. In our tests such counts followed large changes of a gradient, but not always those of about 10%.", "Where the asymmetry is near 1, Vzz's sign and axis say little.", "The remaining notes are on the crystal's structure and ground state.", "Another structure of this formula, one from the Materials Project in space group Ibca, lies 26 meV per atom below the crystal."]}, "run_times": {"this_property": ["r²SCAN+rVV10 single point with electric field gradients (26 atoms, 108 k-points, 800 eV cutoff): 2.0 min on 16 vCPUs (Intel Xeon).", "r²SCAN+rVV10 single point (26 atoms, 108 k-points): 19 s on 16 vCPUs (AMD EPYC).", "Together these used 37 vCPU-minutes."]}}